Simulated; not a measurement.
{"formula": "ScFe2GeC", "space_group": "Cmcm", "property": "plasma frequency and Fermi velocity", "method": {"name": "r²SCAN", "program": "The DFT code and BoltzTraP2 26.3.1", "known_error": "In our tests on 28 metals, its plasma frequencies missed the measured ones by 13% in the median and were mostly too high, most of all in the magnets Fe and FeSn, at 1.7 and 2.6 times the measured."}, "notes": ["BoltzTraP2 interpolated the bands from 2426 irreducible k-points. The sums over the Fermi surface are at 300 K, without spin–orbit coupling. The plasma frequency is Drude's, unscreened. All electrons are taken to have one mean free path λ, which isn't calculated. Correlations that make electrons heavier are left out.", "These are the figures of the magnetic order that is given, and can change much with that order.", "The remaining notes are on the crystal's structure and ground state.", "r²SCAN puts the magnetic metals Cr, Fe and Co too low in energy beside many of their compounds, so one that has been made can seem unstable, most of all where that element is among its competing phases.", "r²SCAN can give a metal moments that are too large, or that the real one lacks, and can choose the wrong order."], "values": {"plasma_frequency_eV": 2.28, "rms_fermi_velocity_1e5_m_per_s": 2.83, "resistivity_times_mean_free_path_1e-16_ohm_m2": 28.9, "lowest_plasma_frequency_eV": 1.97, "highest_plasma_frequency_eV": 2.66, "resistivity_times_mean_free_path_along_best_axis_1e-16_ohm_m2": 21.5, "resistivity_times_mean_free_path_along_worst_axis_1e-16_ohm_m2": 36.7}, "structure": {"cell": {"a": 3.405, "b": 10.878, "c": 7.05}, "sites": [["Sc", "4c", 0, 0.4693, 0.25], ["Fe", "8f", 0, 0.1603, 0.0504], ["Ge", "4c", 0, 0.7413, 0.25], ["C", "4a", 0, 0, 0]], "relaxed_in": "r²SCAN", "starting_structure": "a calculated one from the Alexandria database"}, "ground_state": {"method": "r²SCAN", "program": "dft", "energy_above_hull_meV_per_atom": 59, "magnetic_order": "antiferromagnetic"}, "notes_on_the_results": {"notes": ["The plasma frequency is 2.66 eV along c, 2.17 along a and 1.97 along b, with a root mean square of 2.28. On their own k-mesh, these sums have 0.32 states per eV and atom at the Fermi level.", "The resistivity times λ is 21.5 × 10⁻¹⁶ Ω m² along c, 33.4 along a and 36.7 along b, with a harmonic mean of 28.9."]}, "run_times": {"this_property": ["r²SCAN single point with band energies, 16 runs (20 atoms, 330 k-points, spin-polarised): from 28 s (bands at 66 k-points) to 1.9 min (bands at 320 k-points) on 16 vCPUs (AMD EPYC), summing to 19 min.", "BoltzTraP2, band interpolation and Boltzmann transport, 5 runs (20 atoms, 14 bands): from 4 s (66 irreducible k-points) to 32 s (2,426 irreducible k-points) on 4 vCPUs (Intel Xeon), summing to 50 s.", "Together these used 5.0 vCPU-hours."]}}